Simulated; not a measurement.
{"formula": "Zn8TeSe7", "space_group": "F-43m", "property": "point defect", "of": {"defect": "Al on Zn's site", "site": ["Zn", "16e", 0.1299, 0.1299, 0.1299]}, "method": {"name": "HSE06 supercell at one k-point, with the atoms relaxed from where r²SCAN left them after a search in PBEsol, and corrected for its size, with r²SCAN's changes of energy in a larger supercell of 128 atoms", "program": "VASP 6.6.1, with our DFT code for the band gap and the permittivities, and pydefect 0.10.1 for the correction", "known_error": "Twenty donors' levels were 0.13 eV from measured ones on average, but the eight deeper than 0.1 eV were 0.3 off and the worst 1.2; those tests had no larger supercell and no relaxation in the hybrid."}, "notes": ["A DX centre isn't ruled out, since the search has missed that deep state of charge −1 in other such donors. Only the nearest neighbours are listed, so longer bonds may be left out. An element's sites are numbered in the order in which the structure lists them.", "A shallow level's depth isn't the hybrid's own, since the model takes its mass and permittivity from the study in r²SCAN.", "The remaining notes are on the crystal's structure and ground state.", "The gap in r²SCAN is typically 20 to 30% too narrow, by our tests.", "With spin–orbit coupling a gap in r²SCAN is usually too narrow, so it needn't be nearer the real one than the gap without."], "caution": "Some of these results are doubtful; see the notes after them.", "values": {"host_band_gap_eV": 2.07, "stable_charges": [1, 0], "transition_levels": [{"charges": "+1/0", "above_valence_band_eV": 2.05, "below_conduction_band_eV": 0.02, "kind": "shallow donor"}]}, "structure": {"cell": {"a": 11.449}, "sites": [["Zn", "16e", 0.1299, 0.1299, 0.1299], ["Zn", "16e", 0.6247, 0.6247, 0.6247], ["Te", "4a", 0, 0, 0], ["Se", "4b", 0.5, 0.5, 0.5], ["Se", "24g", 0.5005, 0.25, 0.25]], "relaxed_in": "r²SCAN", "starting_structure": "an ordered model of a disordered alloy, made by putting other elements into a structure from the Materials Project or the Crystallography Open Database and relaxing it with the learned potential PET-OMat"}, "ground_state": {"method": "r²SCAN", "program": "our DFT code", "energy_above_hull_meV_per_atom": 13, "magnetic_order": "none"}, "notes_on_the_results": {"notes": ["Charges from +1 to −1 were calculated, in a supercell of 64 atoms whose images lie 11.4 Å apart. There, at one mean-value k-point, away from Γ, VASP relaxed 18 defect structures with PBEsol, and then, with r²SCAN, the best at each charge that the defect held. A relaxation stops, often at its first step in the second functional, once it is predicted to gain under 4 meV more in the first or 8 meV in the second, and that gain is counted. One that runs out of steps may have up to 50 meV left. The size correction (after Kumagai and Oba) uses a static permittivity of 9.7. Each of two sites of Zn had its own search through the charges. The numbers here are for the site Zn1, on which the defect costs least in r²SCAN, to within 0.05 eV, at a charge of +1.", "VASP then relaxed the perfect cell and three of the defect's structures in HSE06, on the same lattice. The perfect cell's atoms moved by up to 0.02 Å, which gained 0.01 eV, and the defect's structures were given the same moves beforehand. The valence-band top is the perfect cell's highest level, moved by r²SCAN's step from its k-point to the true top. The gap of 2.07 eV is HSE06's by our DFT code on r²SCAN's structure, less the 0.05 eV by which relaxing narrowed it at the cell's k-point. These values leave out spin–orbit coupling, which narrows the ground state's gap by 0.16 eV.", "With r²SCAN, VASP also relaxed the states that are stable or nearly so in a larger supercell, of 128 atoms whose images lie 16.2 Å apart, and corrected them likewise. That changed their energies by 0.00 eV at +1. HSE06 wasn't run in that cell, and its energies at those charges are given the same changes.", "As the Fermi level rises through the gap, the defect's charge goes from +1 to 0. (+1/0) is shallow: no deeper state of its electron was found, and a hydrogen-like model with a calculated band mass of 0.14 free-electron masses binds it by roughly 0.02 eV. No negative state was found to be stable in the gap.", "Counting from the valence-band top, the study from r²SCAN's energies, in HSE06's gap of 2.12 eV on r²SCAN's structure, has (+1/0) shallow, about 0.02 eV from the conduction-band bottom by a hydrogen-like model.", "At a charge of +1, it has 3 Se at 2.41 Å and 1 Te at 2.57 Å, where Zn had 3 Se at 2.45 Å and 1 Te at 2.59 Å.", "In HSE06 some of the charge is in a band at a charge of 0, so that state is left out.", "The defect's own relaxation in HSE06 gained 0.01 eV at +1 and 0.06 eV at −1.", "The levels on the other site are only for information, and are from r²SCAN's energies in the first supercell, counted from HSE06's valence-band top. On Zn2 it costs 0.07 eV more in mid-gap, and has (+1/0) shallow, about 0.02 eV from the conduction-band bottom by a hydrogen-like model.", "These further numbers aren't settled. A state at a charge of 0 isn't counted, since some of the charge is in a band. If it is counted, then by HSE06's own states, at +1, 0 and −1, (+1/0) lies 0.58 eV inside the conduction band. The energy of so spread an electron depends on the cell. At its one k-point, the perfect crystal's lowest empty level lies 0.86 eV above the conduction-band bottom, and the electron gains up to 0.09 eV by exchange with itself."]}, "run_times": {"this_property": ["Our DFT code, r²SCAN single point (16 atoms, 3×3×3 k-mesh): 9 s on 4 vCPUs (Intel Xeon 6975P-C).", "Our DFT code, HSE06 single point with band energies (16 atoms, 3×3×3 k-mesh, bands at 1 k-point): 46 s on 16 vCPUs (AMD EPYC).", "Our DFT code, r²SCAN single point with band energies (16 atoms, 4×4×4 k-mesh, bands at 4 k-points): 11 s on 4 vCPUs (AMD EPYC).", "Our DFT code, r²SCAN DFPT Γ-point phonons, permittivity and Born charges with their ground state (16 atoms, 4×4×4 k-mesh, 4×4×4 k-mesh for the density and further k-points of its own for the field's response): 81 s on 16 vCPUs (AMD EPYC).", "pydefect, finite-size charge corrections, 19 runs: 1 to 3 s each on 4 vCPUs (AMD EPYC), summing to 43 s.", "Its runs, timed or not, include those on the perfect crystal, and the semilocal search for the defect's structures."]}}